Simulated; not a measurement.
{"formula": "Sc3NSe", "space_group": "Cmcm", "property": "plasma frequency and Fermi velocity", "method": {"name": "r²SCAN", "program": "The DFT code and BoltzTraP2 26.3.1", "known_error": "In our tests on 28 metals, its plasma frequencies missed the measured ones by 13% in the median and were mostly too high, most of all in the magnets Fe and FeSn, at 1.7 and 2.6 times the measured."}, "notes": ["BoltzTraP2 interpolated the bands from 238 irreducible k-points. The sums over the Fermi surface are at 300 K, without spin–orbit coupling. The plasma frequency is Drude's, unscreened. All electrons are taken to have one mean free path λ, which isn't calculated. Correlations that make electrons heavier are left out."], "structure": {"cell": {"a": 3.464, "b": 11.093, "c": 8.496}, "sites": [["Sc", "4c", 0, 0.0554, 0.25], ["Sc", "8f", 0, 0.3754, 0.0489], ["N", "4a", 0, 0, 0], ["Se", "4c", 0, 0.7485, 0.25]], "relaxed_in": "r²SCAN", "starting_structure": "a calculated one from the Alexandria database"}, "values": {"plasma_frequency_eV": 3.29, "rms_fermi_velocity_1e5_m_per_s": 3.46, "resistivity_times_mean_free_path_1e-16_ohm_m2": 16.1, "lowest_plasma_frequency_eV": 2.79, "highest_plasma_frequency_eV": 3.9, "resistivity_times_mean_free_path_along_best_axis_1e-16_ohm_m2": 11.5, "resistivity_times_mean_free_path_along_worst_axis_1e-16_ohm_m2": 21.2}, "ground_state": {"method": "r²SCAN", "program": "dft", "energy_above_hull_meV_per_atom": 63, "magnetic_order": "none"}, "notes_on_the_results": {"notes": ["The plasma frequency is 3.90 eV along a, 3.08 along c and 2.79 along b, with a root mean square of 3.29. On their own k-mesh, these sums have 0.57 states per eV and atom at the Fermi level.", "The resistivity times λ is 11.5 × 10⁻¹⁶ Ω m² along a, 18.8 along c and 21.2 along b, with a harmonic mean of 16.1."]}, "run_times": {"this_property": ["r²SCAN single point with band energies, 3 runs (10 atoms, 288 k-points): from 7 s (bands at 88 k-points) to 16 s (bands at 320 k-points) on 16 vCPUs (AMD EPYC), summing to 35 s.", "BoltzTraP2, band interpolation and Boltzmann transport, 2 runs (10 atoms, 6 bands): 2 s (88 irreducible k-points) and 3 s (238 irreducible k-points) on 4 vCPUs (AMD EPYC).", "Together these used 9.7 vCPU-minutes."]}}